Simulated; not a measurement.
{"property": "binding of a point defect to a dislocation", "host": "Ge", "host_structure": "diamond-cubic", "dislocation": "90° Shockley partial", "burgers_vector": "1/6⟨112⟩, 2.32 Å long", "line": "⟨110⟩", "glide_plane": "{111}", "form": "glide set, with the single-period reconstruction, which in r²SCAN lies 0.05 eV/Å above the lowest form found", "defect": "C in place of Ge", "series": ["Substitutes for Ge, and its vacancy, at the 90° Shockley partial (single period) in Ge, by defect", "C in place of Ge at the dislocations of Ge, by dislocation", "Substitutional C at the 90° Shockley partial (single period) in diamond-cubic elements, by host"], "definition": "The defect's energy in the perfect crystal less that at its best place found at the core, each over the same cell without it, so that a positive value means attraction. The defect is defined by the atoms added and removed, and may take any shape. The main value has the Fermi level at the middle of each method's own gap, and on each side the charge that HSE06 makes stable there, among those found. The cores' own bands keep their filling.", "cell": "A periodic cell of 576 atoms, 16.1 Å long along the line, has two straight dislocations of opposite sign, joined by a ribbon of intrinsic stacking fault. Each lies 20 Å from the nearest other, and the cell was strained to cancel its mean stress, except along the line. One dislocation takes the defect.", "method": "Plane-wave PAW DFT in our DFT code, at 0 K, with no vibrations or spin–orbit coupling. Every run has a cutoff of 330 eV (the middle of its fade, and below the program's default for many elements), with our DFT code's larger frozen core for Ge, and Gaussian smearing of 0.01 eV. r²SCAN relaxed the structures, at its own lattice. The values in HSE06 and a dielectric-dependent r²SCAN hybrid (5.6% exact exchange, which is 1/ε∞ in r²SCAN) are single points on those. Each supercell's energy follows our DFT code's search for lower electronic states, magnetic ones included. The reference is a perfect supercell of 576 atoms with the same length along the line. Forces are under 0.02 eV/Å, at the k-point (¼, ¼, ¼). Charged cells have Kumagai and Oba's correction, with r²SCAN's static permittivity (a mean of 17.7), and the two cells are aligned by the potential at the atoms farthest from the cores. A charge counts only where our own test finds its carriers bound to the defect, and not spread through the cell or along a core. A carrier that only a hybrid's own relaxation would trap is missed.", "search": "At the core the learned potential PET-MAD made 66 relaxations, from unlike sites and from random leaps. At each charge of the main search another learned potential relaxed 46 starts. DFT relaxed 13 structures: the lowest of those and some sites picked for their strain or bonding, and at other charges its own lowest and some with a bond opened. The perfect crystal was searched likewise, with 3 in DFT.", "known_errors": "This kind of calculation missed its small check against measurements. In Si, r²SCAN binds neutral O 44% and neutral B 90% more strongly than measured, and neutral Au 53% more weakly, though measurements average over sites. A weaker check of sites, mostly against images of nitride alloys, passed with 9 of 10: in eight cases in GaN, AlN and diamond (four from one experiment) r²SCAN puts the solute on the observed side of the core, as its size alone would, and in GaN it picks the dislocation that gathers more Al, but not the one that gathers more Mg. Binding energies in other hosts, and the charge levels, are unchecked. In 15 repeats, a cell with 1.8 times the atoms changed r²SCAN's binding by 0.025 eV (3%) on average, and by up to 0.08 eV (20%) for a charged dopant in GaAs. In 5, a longer line changed it by 0.016 eV (1%) on average. In 29 random cases, two searches from different seeds, one twice as wide and neither with exchanges of atoms, gave main values within 0.05 eV in 25. For a vacancy and an interstitial in SiC they differed by 0.6 and 0.7 eV (19 and 66%). In 6 cases the energy at some charge differed by over 0.1 eV, so the other charges and the levels are less sure. On 67 bindings in 14 semiconductors, r²SCAN in VASP differed by 0.024 eV (2%) on average, and at most by 0.18 eV (43%), for Cu in InP. That leaves out five in which VASP ended in another spin state, and those in which it gave no value. In 58 tests of r²SCAN, PBEsol and RPBE on small cells, these settings gave forces within 0.5% of those at 600 eV with the default cores.", "doubts": ["Some of these results are doubtful; see the notes after them."], "charge": {"at_the_core": 0, "in_the_perfect_crystal": 0}, "binding_energy_eV": {"r²SCAN": 0.82, "HSE06": 0.87, "dielectric-dependent r²SCAN hybrid": 0.84}, "agreement": "All find attraction. They span 0.05 eV, or 6% of their mean size.", "by_charge": {"+2": {"r²SCAN at the core": "leaves holes in a band", "r²SCAN in the perfect crystal": "leaves holes in a band"}, "0": {"r²SCAN at the core": "4 Ge at 2.04–2.11 Å, 0.0 μB", "r²SCAN in the perfect crystal": "4 Ge at 2.10–2.11 Å, 0.0 μB", "binding_eV": {"r²SCAN": 0.82, "HSE06": 0.87}}, "−2": {"r²SCAN at the core": "4 Ge at 2.04–2.12 Å, 0.0 μB, but not stable while the clean core is neutral, so the core itself may hold these carriers", "r²SCAN in the perfect crystal": "leaves electrons in a band"}}, "charge_levels": {"about": "Transitions between the charges that count, in eV above the perfect crystal's valence edge, so with no shallow, hydrogen-like ones. HSE06 has only the charges that r²SCAN makes stable in or near its gap, at the core or in the crystal. The core's are given only within the window in which the clean core stays neutral, as judged by the clean array's bands and by opening a bond to trap two carriers.", "r²SCAN": {"crystal's_gap": 0.34, "in_the_perfect_crystal": "none found", "window": [0.02, 0.25], "at_the_core": "none found", "binding_eV_with_the_Fermi_level_at_the_window's_ends": [0.82, 0.82]}, "HSE06": {"crystal's_gap": 0.77, "in_the_perfect_crystal": "none found", "window": [0.04, 0.61], "at_the_core": "none found", "binding_eV_with_the_Fermi_level_at_the_window's_ends": [0.87, 0.87]}}, "by_place": {"about": "r²SCAN's binding at each unlike place that it relaxed, with the charge 0 there and in the perfect crystal.", "columns": ["x from the core's middle (Å)", "y", "the clean site's volume (% over the crystal's)", "nearest atoms", "binding (eV)"], "rows": [[-0.4, -4.0, -6.1, "4 Ge at 2.04–2.11 Å", 0.82], [3.0, -3.9, -4.9, "4 Ge at 2.04–2.10 Å", 0.52], [1.8, -3.2, -3.5, "4 Ge at 2.05–2.11 Å", 0.5], [10.1, 9.4, 0.1, "4 Ge at 2.10–2.12 Å", 0.0, "between the dislocations"], [-2.1, 0.2, 1.7, "4 Ge at 2.04–2.19 Å", -0.27], [0.8, 3.5, 7.0, "4 Ge at 2.10–2.22 Å", -0.83]]}, "structures_in_r²SCAN": {"about": "Of the main states. Atoms are given in Å from the guest, with z along the line, and at the core y normal to {111}. The crystal's nearest neighbours are 2.46 Å apart. A Löwdin charge depends on its basis, and suits only a comparison of the two places.", "clean_core": {"period_ang": 4.02, "in_8.03_ang_of_line": {"rings_of_3_4_5_or_7_atoms": {"5": 2, "7": 6}, "atoms_without_their_four_usual_neighbours": {}}, "shortest_and_longest_bonds_ang": {"Ge–Ge": [2.4, 2.56]}, "least_and_greatest_bond_angle_deg": [96, 134]}, "at_the_core": {"ang_from_the_core's_middle": 4.0, "side": "the extra half-plane's (compressed)", "clean_site's_Voronoi_volume_percent_over_the_crystal's": -6.1, "clean_site's_neighbours": {"Ge": 4}, "electron's_potential_energy_at_the_clean_site_over_the_far_atoms'_eV": 0.21, "nearest_atoms": "4 Ge at 2.04–2.11 Å", "ang_off_its_site": 0.04, "host_atoms_that_moved_over_0.3_bonds": 0, "Lowdin_charge_e": -0.64, "moment_added_to_the_cell_muB": 0.0, "atoms": ["C 0.00 0.00 0.00", "Ge 1.90 0.75 0.16", "Ge -0.01 -2.04 0.01", "Ge -0.93 0.75 1.67", "Ge -0.90 0.73 -1.76", "Ge -0.63 3.19 1.54", "Ge 1.71 3.19 0.60", "Ge 3.25 0.07 -1.79", "Ge -2.27 -3.02 0.01", "Ge 1.09 -3.08 -1.94", "Ge -3.30 0.14 1.91", "Ge 1.10 -3.09 1.98", "Ge -3.28 0.16 -1.98", "Ge 3.24 0.09 2.13", "Ge -0.02 -0.01 3.89", "Ge -0.01 -0.02 -3.94", "Ge -0.58 3.15 -2.35"]}, "in_the_perfect_crystal": {"nearest_atoms": "4 Ge at 2.10–2.11 Å", "ang_off_its_site": 0.0, "host_atoms_that_moved_over_0.3_bonds": 0, "Lowdin_charge_e": -0.61, "moment_added_to_the_cell_muB": 0.0, "relaxation_volume_from_the_cell's_pressure_ang3": -27.0, "atoms": ["C 0.00 0.00 0.00", "Ge 0.00 2.10 0.00", "Ge -1.98 -0.70 0.00", "Ge 0.99 -0.70 1.72", "Ge 0.99 -0.70 -1.72", "Ge -1.13 3.18 1.96", "Ge -3.38 0.01 1.96", "Ge -1.13 3.18 -1.96", "Ge -3.38 0.01 -1.96", "Ge 2.27 3.18 0.00", "Ge 1.12 -3.20 1.95", "Ge -2.25 -3.20 0.00", "Ge 3.39 0.01 1.95", "Ge 1.12 -3.20 -1.95", "Ge 3.39 0.01 -1.95", "Ge -0.01 0.00 -3.92", "Ge -0.01 0.01 3.92"]}}, "notes_on_the_results": {"doubts": ["Our DFT code warned of gap_may_close in HSE06 and the dielectric-dependent r²SCAN hybrid."]}, "run_times": ["r²SCAN relaxation of the host alone in the dipole's cell, with a search for lower electronic states, in our DFT code (576 atoms): 386 s on 32 vCPUs (AMD EPYC).", "a search of a defect's sites and shapes, with the learned potential PET-MAD, 2 runs (576 atoms): 204 to 297 s each on 16 vCPUs (AMD EPYC, Intel Xeon).", "r²SCAN relaxation of the defect in the dipole's cell, with a search for lower electronic states, in our DFT code, 13 runs (576 atoms): 28 to 97 s each on one H100.", "relaxations with a learned potential, and not DFT, 6 runs (576 atoms): 4 to 9 s each on one shared H100.", "r²SCAN relaxation of the host after the guest has left, in the dipole's cell, with a search for lower electronic states, in our DFT code (576 atoms): 33 s on one H100.", "HSE06 single point of the defect in the dipole's cell, with a search for lower electronic states, in our DFT code, 2 runs (576 atoms): 52 s each on one H100.", "HSE06 single point of the host alone in the dipole's cell, with a search for lower electronic states, in our DFT code (576 atoms): 48 s on one H200.", "r²SCAN relaxation of carriers that the clean core traps, in the dipole's cell, with a search for lower electronic states, in our DFT code, 2 runs (576 atoms): 402 to 1,248 s each on 32 vCPUs (AMD EPYC).", "dielectric-dependent r²SCAN hybrid single point of the defect in the dipole's cell, with a search for lower electronic states, in our DFT code (576 atoms): 65 s on one H100.", "dielectric-dependent r²SCAN hybrid single point of the host alone in the dipole's cell, with a search for lower electronic states, in our DFT code (576 atoms): 57 s on one H200.", "r²SCAN relaxation of the host alone in the perfect supercell, with a search for lower electronic states, in our DFT code (576 atoms): 359 s on 32 vCPUs (AMD EPYC).", "r²SCAN relaxation of the defect in the perfect supercell, with a search for lower electronic states, in our DFT code, 3 runs (576 atoms): 578 to 814 s each on 32 vCPUs (AMD EPYC, Intel Xeon).", "HSE06 single point of the defect in the perfect supercell, with a search for lower electronic states, in our DFT code (576 atoms): 44 s on one H200.", "HSE06 single point of the host alone in the perfect supercell, with a search for lower electronic states, in our DFT code (576 atoms): 46 s on one H200.", "dielectric-dependent r²SCAN hybrid single point of the defect in the perfect supercell, with a search for lower electronic states, in our DFT code (576 atoms): 64 s on one H200.", "dielectric-dependent r²SCAN hybrid single point of the host alone in the perfect supercell, with a search for lower electronic states, in our DFT code (576 atoms): 62 s on one H200."]}